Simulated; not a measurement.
{"fragment": "CH2CN", "formula": "C2H2N", "face": "TaSi₂(10-12)", "about": "Part of a network of reactions for the thermal atomic layer deposition of TaSi2 on itself. The slab was cut from the crystal at rev-vdW-DF2's lattice (a = 4.800, c = 6.586 Å), and is 7.6 Å thick, with its lowest 52% of atoms held and Si outermost. In rev-vdW-DF2 it had the lowest surface energy of 24 endings of 6 low-index faces that aren't polar, each in its smallest cell, at chemical potentials midway between those of the film's equilibria with its two neighbouring solids. In rev-vdW-DF2's tests of this slab with Cl, CO and an adatom, a finer k-mesh than the energies' moved an energy of adsorption by up to 0.009 eV (0.6%), a wider cell (where the site was the same) by 0.01 eV (0.7%), and more held layers by 0.06 eV (3.8%), where the percentages are of those energies' mean size.", "method": "Plane-wave PAW DFT. rev-vdW-DF2 made the structures and vibrations, from starts that learned potentials proposed, and r²SCAN+rVV10, optB88-vdW and RPBE are single points on those structures. optB88-vdW is close kin to rev-vdW-DF2, so their agreement shows little, and RPBE has no dispersion, so it binds large fragments too weakly. A star marks what is adsorbed. Each fragment is alone in its cell on a clean face, where a film that grows is crowded and rough. Energies are electronic, with no zero-point energy unless they say so. The slab is Ta27Si60, with its lowest 45 atoms held, in a cell of 1.53 nm² by 25 Å, with a dipole correction. Its k-mesh is 2×2 shifted for structures and 3×3 shifted for energies, which are extrapolated from a Gaussian smearing of 0.2 eV. Each energy had a search for lower electronic states. rev-vdW-DF2's also tested for a magnet, and the other methods have spin only where it found one. Free molecules and solids were relaxed in rev-vdW-DF2 too, in cells and meshes of their own, and each method has one cutoff for them and the slab. Atoms count as bonded within 1.22 times the sum of their covalent radii plus 0.1 Å, and hollows of different stacking aren't told apart. Wavenumbers are with the slab held still, so by the reduced mass the stretch of a bond to one of its atoms is too low, by up to about half where that atom is much the lighter.", "search": "The learned potential PET-MAD relaxed 112 starts, which were made by docking it at random sites. It then tried 64 changes to the lowest. Another learned potential relaxed 144 more starts. DFT relaxed 5 of the proposed structures.", "known_errors": ["Against 9 binding energies of H, O and small molecules on Ru, Rh and Ir, derived from measurements, the mean absolute error was 0.33 eV (29% of the mean size) in rev-vdW-DF2, 0.49 (43%) in r²SCAN+rVV10, 0.33 (29%) in optB88-vdW and 0.29 (25%) in RPBE. In rev-vdW-DF2, all of them were too strong. RPBE's error is mostly that of NH₃ and two alkanes, which it binds too weakly or not at all. In rev-vdW-DF2, 7 differences between them of over 0.2 eV (0.61 on average) were 25% off, and 100% had the right sign. So rev-vdW-DF2 missed our pass mark (0.2 eV and 25%, with differences under 50% off and 85% right in sign). Trends between faces are barely tested. No measured case had a halogen, a precursor or a large ligand, or was on Mo or a compound.", "A random 75 early fragments were searched again, about three times as hard and from another seed. In rev-vdW-DF2 that found a state over 0.1 eV lower (3% of a mean formation energy) in 6 of them, by at most 0.8 eV. The larger ones among them had had about 50 to 65 starts on PET-MAD, where later ones have 112."], "formation_energy_eV": {"reaction": "2 CH4(g) + NH3(g) → CH2CN* + 4.5 H2(g)", "rev-vdW-DF2": 2.36, "r²SCAN+rVV10": 2.81, "optB88-vdW": 2.33, "RPBE": 3.44, "range": "1.11 eV, 41% of their mean size (0.48 eV without RPBE)", "signs": "agree"}, "in_rev-vdW-DF2": {"bonded": "C to 1 Ta; C to 1 Si and 1 Ta; N to 1 Si and 1 Ta", "bonds_to_the_slab_Å": {"C1–Ta(s)": [2.56], "C4–Si(s)": [1.94], "C4–Ta(s)": [2.52], "N5–Si(s)": [1.79], "N5–Ta(s)": [2.15]}, "own_bonds_Å": {"C1–H2": 1.09, "C1–H3": 1.09, "C1–C4": 1.4, "C4–N5": 1.4}, "bader_charge_e": -1.93, "bader_charges_e": {"C1": -0.19, "H2": 0.05, "H3": 0.04, "C4": -0.31, "N5": -1.52}, "work_function_eV": {"clean": 4.94, "with_it": 4.81}, "d_band_centre_of_the_bonded_atoms_when_clean_eV": 0.62, "largest_move_of_a_slab_atom_Å": 0.2, "wavenumbers_cm-1": "222 246 329 363 412 517 628 670 836 917 1052 1308 1435 3023 3124", "poses_and_their_eV_above_it_on_the_structures_mesh": [["C to 1 Ta; C to 1 Si and 1 Ta; N to 1 Si and 1 Ta", 0.0], ["C to 1 Si; C to 1 Si and 1 Ta; N to 1 Si and 1 Ta", 0.06], ["C to 1 Si; N to 2 Ta", 0.06], ["C to 1 Ta; N to 1 Si and 2 Ta", 0.08], ["C to 1 Si; C to 1 Si and 1 Ta; N to 2 Ta", 0.09]], "structure_Å": "C1 0.00 0.00 1.42; H2 -0.69 0.83 1.57; H3 0.87 -0.04 2.08; C4 -0.48 -1.16 0.81; N5 0.17 -2.40 0.82; Ta(s) 0.34 0.27 -1.10; Si(s) -2.05 -0.90 -0.32; Ta(s) 1.66 -2.54 -0.72; Si(s) -0.76 -3.73 0.05"}, "run_times": ["a search for a fragment's poses with the learned potential PET-MAD (92 atoms): 402 s on 16 vCPUs (AMD EPYC).", "relaxations with a learned potential, and not DFT (92 atoms): 13 s on one shared H100.", "rev-vdW-DF2 relaxation of a slab, 6 runs (87 to 92 atoms): 36 to 378 s each on 16 vCPUs (AMD EPYC, Intel Xeon).", "rev-vdW-DF2 single point on a slab, with a search for lower electronic states, 4 runs (87 to 92 atoms): 24 to 1,165 s each on 16 vCPUs (AMD EPYC, Intel Xeon).", "r²SCAN+rVV10 single point on a slab, with a search for lower electronic states, 2 runs (87 to 92 atoms): 135 to 196 s each on 16 vCPUs (AMD EPYC).", "optB88-vdW single point on a slab, with a search for lower electronic states, 2 runs (87 to 92 atoms): 43 to 262 s each on 16 vCPUs (AMD EPYC, Intel Xeon).", "RPBE single point on a slab, with a search for lower electronic states, 2 runs (87 to 92 atoms): 48 to 91 s each on 16 vCPUs (AMD EPYC, Intel Xeon).", "rev-vdW-DF2 force constants of an adsorbate by finite differences in the DFT code (92 atoms): 727 s on 16 vCPUs (AMD EPYC)."]}